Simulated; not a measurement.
{"material": "amorphous Si₇₈Ge₁₂Al₁₀ oxide", "family": "silicate glasses and oxynitrides", "design": {"base": "Si", "second": "Al", "second_percent": 10, "third": "Ge", "third_percent": 12, "fourth": null, "fourth_percent": 0, "nitrogen": 0}, "nominal_atomic_percent": {"Al": 3.39, "Ge": 4.07, "O": 66.1, "Si": 26.44}, "method": "One cell of this glass, which learned potentials quenched from the melt and DFT then relaxed. One cell's values scatter about the glass's. Springs kept the hot anions from pairing. So fast a quench leaves more disorder than a real glass has, and the composition may really crystallise or unmix. VASP then calculated the cells in r²SCAN+rVV10 at one k-point, without spin. A learned potential proposes how the ions follow a strain or a field, and directions in which it slides are pinned. That can leave one cell's modulus a fifth too high. The moduli are Voigt's averages, an upper bound. Neighbours are counted within 1.32 times the cation's usual distance to its three nearest anions, and their means are over the cations. The mean bond length averages each kind of bond's median. The formation energy is from the elements' crystals and molecules, with no correction. The electrons' responses are plain r²SCAN's. The spectrum is of independent electrons on a finer mesh, with the empty bands raised by HSE06's shift. Tauc's line is fitted where α is 30,000 to 200,000 per cm, and no gap is given where it ends well below the cells' lowest transitions. The index is at 633 nm, from ε∞ in a finite field, with that spectrum's dispersion.", "check_against_measurements": {"summary": "Against measurements on dense films and bulk glasses of oxides and oxynitrides, this method's mean error, and its root-mean-square error in a change, were: density 1% low and 5% (45 cases); Young's modulus 18% low and 21% (29 cases); index 1% high and 3% (34 cases); dielectric constant κ 3% low and 37% (76 cases); Tauc gap 13% low and 23% (31 cases, and 1 with no value). Over amorphous materials of all sorts, they were 1% high and 2% for 50 bond lengths, and 1% high and 13% for 53 coordination numbers. No formation energy or thermal conductivity was compared.", "properties": {"density": {"bar": "met", "least_change_taken_as_resolved": "12%"}, "Young's modulus": {"bar": "missed, with an error in a change of 21% (23% among films), against a bar of 11% and 64% for predicting no change", "least_change_taken_as_resolved": "26%"}, "refractive index": {"bar": "missed, with an error in a change of 4.1% among films, against a bar of 3.5% and 19% for predicting no change", "least_change_taken_as_resolved": "7%"}, "dielectric constant κ": {"bar": "missed, with an error in a change of 37% (45% among films), against a bar of 15% and 90% for predicting no change", "least_change_taken_as_resolved": "57%"}, "Tauc gap": {"bar": "missed, with an error in a change of 23%, against a bar of 9% and 39% for predicting no change", "least_change_taken_as_resolved": "26%"}, "mean bond length": {"bar": "missed, with an error in a change of 2.7% among films, against a bar of 2% and 22% for predicting no change", "least_change_taken_as_resolved": "4%"}, "mean coordination number": {"bar": "missed, with an error in a change of 13% (15% among films), against a bar of 10% and 69% for predicting no change", "least_change_taken_as_resolved": "17%"}}}, "atoms_in_the_cell": {"Al": 4, "Ge": 4, "O": 66, "Si": 26}, "density_g_per_cm3": 2.298, "youngs_modulus_gpa": 62.318, "mean_coordination": 4.0, "mean_bond_length_angstrom": 1.647, "formation_energy_ev_per_atom": -2.826, "static_dielectric_constant": 3.933, "refractive_index": 1.467, "tauc_gap_ev": 5.182, "bulk_modulus_gpa": 34.793, "shear_modulus_gpa": 25.934, "electronic_dielectric_constant": 2.128, "hse06_gap_between_levels_at_gamma_ev": 5.071, "failures": [], "structure_from_the_learned_potential": {"cubic_cell_side_angstrom": 11.676, "positions_angstrom": {"Al": [[4.446, 8.219, 1.768], [0.972, 2.982, 6.928], [6.417, 1.296, 6.9], [4.163, 11.335, 2.96]], "Ge": [[3.235, 5.057, 6.933], [8.183, 1.712, 4.276], [1.932, 3.82, 0.354], [1.543, 0.991, 2.198]], "O": [[5.474, 5.002, 3.687], [7.195, 0.591, 5.344], [4.901, 11.133, 4.499], [6.45, 4.308, 9.454], [6.031, 7.884, 2.511], [1.474, 9.488, 10.975], [9.297, 7.179, 9.317], [1.213, 11.502, 0.961], [4.417, 7.364, 0.293], [11.345, 2.845, 8.117], [2.588, 8.849, 8.749], [11.029, 6.664, 11.375], [7.059, 10.923, 10.688], [2.038, 1.651, 6.584], [2.581, 0.21, 10.482], [2.616, 2.543, 1.596], [2.516, 0.17, 3.304], [5.352, 3.465, 1.635], [2.066, 4.128, 7.715], [6.682, 6.771, 8.761], [2.976, 5.826, 2.98], [3.559, 1.899, 8.777], [10.04, 5.734, 1.861], [11.652, 1.614, 2.581], [7.531, 8.303, 10.831], [9.178, 0.434, 9.675], [11.618, 11.512, 10.364], [4.985, 10.005, 2.011], [7.609, 9.749, 1.305], [0.157, 7.87, 9.248], [4.751, 0.967, 1.998], [9.623, 4.571, 4.166], [7.055, 1.876, 9.945], [4.931, 5.151, 7.44], [4.242, 7.031, 4.887], [4.758, 1.235, 6.632], [3.279, 9.108, 6.223], [10.021, 0.874, 0.545], [0.711, 6.859, 2.06], [7.669, 4.74, 2.308], [9.301, 2.338, 5.409], [7.711, 9.108, 8.399], [6.579, 9.937, 6.204], [7.184, 10.126, 3.702], [9.652, 3.13, 1.912], [3.199, 4.969, 0.246], [4.261, 2.128, 11.296], [4.405, 5.915, 9.815], [9.744, 4.524, 6.854], [2.166, 6.983, 10.613], [0.062, 3.461, 5.477], [2.852, 8.39, 2.374], [9.508, 10.121, 11.268], [5.031, 9.591, 8.255], [1.701, 7.572, 4.545], [6.867, 2.695, 3.708], [8.994, 3.609, 9.22], [9.06, 0.865, 3.022], [6.899, 11.607, 8.163], [0.437, 4.49, 0.854], [7.228, 2.657, 7.48], [2.593, 6.698, 6.911], [3.049, 11.225, 7.716], [3.419, 4.532, 5.252], [11.014, 5.278, 9.117], [1.794, 2.74, 10.678]], "Si": [[2.008, 7.178, 2.981], [6.385, 10.826, 4.895], [7.81, 7.759, 9.325], [4.058, 5.561, 4.185], [4.365, 2.265, 1.222], [1.326, 11.08, 11.088], [11.433, 5.979, 1.098], [3.049, 1.748, 10.267], [10.791, 6.729, 9.762], [10.173, 3.757, 5.478], [6.518, 9.397, 2.418], [7.936, 9.74, 11.432], [10.119, 1.595, 1.987], [7.465, 3.162, 8.991], [3.316, 1.108, 7.344], [7.566, 0.393, 9.677], [10.305, 4.032, 8.33], [6.347, 3.976, 2.826], [3.471, 9.697, 7.722], [2.917, 7.647, 5.646], [6.511, 9.968, 7.793], [3.571, 6.346, 11.106], [5.616, 5.544, 8.847], [1.59, 8.298, 9.873], [9.255, 4.553, 2.593], [10.116, 11.592, 10.902]]}}, "structure_relaxed_by_dft": {"cubic_cell_side_angstrom": 11.644, "positions_angstrom": {"Al": [[4.454, 8.198, 1.763], [0.963, 2.972, 6.915], [6.414, 1.302, 6.876], [4.155, 11.294, 2.935]], "Ge": [[3.21, 5.034, 6.937], [8.182, 1.697, 4.258], [1.919, 3.808, 0.339], [1.542, 0.992, 2.198]], "O": [[5.439, 4.949, 3.711], [7.19, 0.586, 5.337], [4.896, 11.101, 4.471], [6.427, 4.311, 9.446], [6.03, 7.846, 2.512], [1.458, 9.46, 10.955], [9.267, 7.14, 9.27], [1.211, 11.486, 0.949], [4.406, 7.348, 0.287], [11.304, 2.81, 8.097], [2.581, 8.828, 8.738], [10.977, 6.66, 11.34], [7.047, 10.889, 10.668], [2.037, 1.66, 6.543], [2.602, 0.198, 10.444], [2.611, 2.543, 1.587], [2.511, 0.154, 3.301], [5.345, 3.454, 1.625], [2.04, 4.112, 7.733], [6.651, 6.765, 8.719], [2.961, 5.804, 2.97], [3.56, 1.905, 8.732], [10.012, 5.734, 1.871], [11.617, 1.631, 2.555], [7.52, 8.268, 10.807], [9.15, 0.435, 9.616], [11.604, 11.502, 10.305], [4.998, 9.973, 1.996], [7.621, 9.719, 1.311], [0.151, 7.851, 9.211], [4.729, 0.949, 1.958], [9.568, 4.561, 4.168], [7.024, 1.875, 9.949], [4.92, 5.124, 7.405], [4.222, 6.989, 4.895], [4.759, 1.226, 6.592], [3.279, 9.083, 6.212], [9.991, 0.893, 0.51], [0.715, 6.856, 2.039], [7.63, 4.75, 2.303], [9.302, 2.316, 5.395], [7.696, 9.099, 8.39], [6.547, 9.907, 6.196], [7.189, 10.088, 3.706], [9.601, 3.129, 1.912], [3.201, 4.944, 0.238], [4.249, 2.146, 11.247], [4.368, 5.913, 9.759], [9.699, 4.503, 6.858], [2.141, 6.954, 10.597], [0.071, 3.494, 5.473], [2.866, 8.375, 2.386], [9.504, 10.095, 11.212], [5.017, 9.568, 8.26], [1.69, 7.549, 4.539], [6.86, 2.679, 3.699], [8.973, 3.599, 9.235], [9.04, 0.843, 2.994], [6.866, 11.586, 8.148], [0.426, 4.485, 0.838], [7.215, 2.658, 7.479], [2.577, 6.681, 6.919], [3.041, 11.203, 7.691], [3.361, 4.505, 5.252], [11.003, 5.25, 9.097], [1.774, 2.715, 10.639]], "Si": [[2.004, 7.164, 2.972], [6.376, 10.794, 4.882], [7.788, 7.736, 9.296], [4.025, 5.522, 4.187], [4.354, 2.263, 1.205], [1.332, 11.056, 11.048], [11.394, 5.974, 1.091], [3.045, 1.743, 10.221], [10.76, 6.705, 9.726], [10.142, 3.756, 5.474], [6.53, 9.359, 2.419], [7.936, 9.706, 11.405], [10.086, 1.597, 1.962], [7.443, 3.159, 8.994], [3.314, 1.112, 7.301], [7.537, 0.396, 9.656], [10.276, 4.005, 8.327], [6.327, 3.962, 2.824], [3.463, 9.676, 7.712], [2.902, 7.621, 5.646], [6.491, 9.949, 7.782], [3.559, 6.328, 11.071], [5.594, 5.533, 8.814], [1.578, 8.272, 9.852], [9.213, 4.556, 2.592], [10.1, 11.573, 10.841]]}}, "run_times": ["melt and quench on the learned potential PET-MAD-S 1.6 (with VASP's single points, to correct its pressure), 6 runs (98 to 103 atoms): 6,969 to 9,089 s each on 4 vCPUs (AMD EPYC).", "r²SCAN+rVV10 relaxation in VASP, 6 runs (98 to 103 atoms): 753 to 32,972 s each on 16 vCPUs (AMD EPYC, Intel Xeon).", "r²SCAN response to a field in VASP, 4 runs (98 to 103 atoms): 988 to 2,017 s each on 16 vCPUs (AMD EPYC, Intel Xeon).", "r²SCAN response to a field in VASP (again, by damped steps, as the Born charges had missed their sum rule), 2 runs (100 to 103 atoms): 1,778 to 2,404 s each on 16 vCPUs (AMD EPYC).", "r²SCAN+rVV10 force constants in VASP, 3 runs (100 to 103 atoms): 1,055 to 1,349 s each on 16 vCPUs (AMD EPYC, Intel Xeon).", "r²SCAN+rVV10 elastic constants in VASP, 5 runs (98 to 103 atoms): 1,259 to 3,485 s each on 16 vCPUs (AMD EPYC, Intel Xeon).", "HSE06 levels in VASP, 4 runs (98 to 103 atoms): 169 to 257 s each on 16 vCPUs (AMD EPYC).", "r²SCAN optical spectrum in VASP, 4 runs (98 to 103 atoms): 501 to 720 s each on 16 vCPUs (AMD EPYC, Intel Xeon).", "r²SCAN response to a field in VASP (again, by damped steps, as the Born charges had missed their sum rule), with no result: 4,020 s on 16 vCPUs (AMD EPYC)."]}